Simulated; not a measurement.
{"formula": "SrCa8As6", "space_group": "R-3", "property": "point defect", "of": {"defect": "interstitial As"}, "method": {"name": "HSE06 supercell at one k-point, with the atoms held where r²SCAN+rVV10 left them after a search in PBEsol, and corrected for its size", "program": "VASP 6.6.1, with our DFT code for the band gap and the permittivities, and pydefect 0.10.1 for the correction", "known_error": "This sort of defect wasn't checked systematically, but donors' levels deeper than 0.1 eV were 0.3 eV from measured ones on average, and anion vacancies' 0.5 eV; it binds localised holes less deeply than our study in r²SCAN, by up to 2 eV in the widest gaps."}, "notes": ["Charges from +3 to −3 were calculated, in a supercell of 60 atoms whose images lie 12.0 Å apart. There, at one mean-value k-point, away from Γ, VASP relaxed 24 defect structures with PBEsol, and then, with r²SCAN+rVV10, the best at each charge that the defect held. A relaxation stops, often at its first step in the second functional, once it is predicted to gain under 4 meV more in the first or 8 meV in the second, and that gain is counted. One that runs out of steps may have up to 50 meV left. The size correction (after Kumagai and Oba) uses a static permittivity of 12.7 to 16.7 by axis.", "Only its likeliest places were calculated, so a lower one may have been missed. Only the nearest neighbours are listed, so longer bonds may be left out.", "The remaining notes are on the crystal's structure and ground state.", "The gap in r²SCAN+rVV10 is typically 20 to 30% too narrow, by our tests."], "caution": "Some of these results are doubtful; see the notes after them.", "structure": {"cell": {"a": 8.282, "c": 21.805}, "sites": [["Sr", "3a", 0, 0, 0], ["Ca", "6c", 0, 0, 0.333], ["Ca", "18f", 0.0006, 0.335, 0.7816], ["As", "18f", 0.0008, 0.3375, 0.9224]], "relaxed_in": "r²SCAN+rVV10", "starting_structure": "a calculated one from the Alexandria database"}, "values": {"host_band_gap_eV": 2.05, "stable_charges": [1, -1, -3], "further_charges_may_be_stable": true, "transition_levels": [{"charges": "+1/-1", "above_valence_band_eV": 0.83, "below_conduction_band_eV": 1.22}, {"charges": "-1/-3", "above_valence_band_eV": 1.51, "below_conduction_band_eV": 0.54}]}, "ground_state": {"method": "r²SCAN+rVV10", "program": "our DFT code", "energy_above_hull_meV_per_atom": 20, "magnetic_order": "none"}, "notes_on_the_results": {"notes": ["VASP then ran HSE06 on eight of the defect's structures and on the perfect cell, with the atoms held. Those are the states that were stable in r²SCAN or might become so, and the hybrid hasn't tested any other charge. The valence-band top is the perfect cell's highest level, moved by r²SCAN's step from its k-point to the true top, and the gap of 2.0 eV is HSE06's by our DFT code.", "As the Fermi level rises through the gap, the defect's charge goes from +1 to −1, then −3. (+1/−1) lies 0.83 eV above the valence-band top and 1.22 eV below the conduction-band bottom. It takes more than one electron at once, but there the charge 0 lies 0.06 eV higher, so near that a negative U isn't shown. (−1/−3) lies 1.51 eV above the valence-band top and 0.54 eV below the conduction-band bottom. It takes more than one electron at once, but there the charge −2 lies 0.02 eV higher, so near that a negative U isn't shown.", "Counting from the valence-band top, the study from r²SCAN+rVV10's energies, in the same gap, has (+1/0) at 0.74 eV; (0/−1) at 0.76 eV; (−1/−2) unsettled at 1.24 eV; (−2/−3) at 1.55 eV. That study's energy at a charge of −2 isn't plain r²SCAN's, whose self-interaction tends to spread a carrier. The trapped hole's energy is taken from its orbital, as calculated in the same structure without that carrier.", "At a charge of −3, it has 6 Ca at 2.83 Å and 1 Sr at 3.48 Å. At a charge of −1, it has 1 As at 2.58 Å and 6 Ca at 2.82 to 3.12 Å. At a charge of +1, it has 2 As at 2.56 Å and 5 Ca at 2.86 to 3.11 Å, and 2 Ca atoms have moved 0.7 to 0.9 Å off their sites.", "With self-interaction taken out, the study in r²SCAN traps a hole 1.55 eV from the valence-band top, at a charge of −2. Methods can differ by half an eV or more on such a carrier, even on one structure.", "At a charge of +3 at least one starting structure didn't settle, or rearranged the whole cell, and is left out."]}, "run_times": {"this_property": ["Our DFT code, r²SCAN single point, 2 runs (15 atoms): 11 s (3×3×3 k-mesh) and 18 s (98 k-points) on 4 vCPUs (AMD EPYC).", "Our DFT code, r²SCAN single point with band energies, 2 runs (15 atoms, 3×3×3 k-mesh): 10 s (bands at 31 k-points) and 11 s (bands at 44 k-points) on 16 vCPUs (AMD EPYC).", "Our DFT code, r²SCAN single point with band energies (15 atoms, 3×3×3 k-mesh, bands at 7 k-points): 15 s on 4 vCPUs (AMD EPYC).", "Our DFT code, HSE06 single point with band energies (15 atoms, 3×3×3 k-mesh, bands at 4 k-points): 1.8 min on 16 vCPUs (AMD EPYC).", "Our DFT code, r²SCAN single point with band energies (15 atoms, 4×4×4 k-mesh, bands at 4 k-points): 9 s on 4 vCPUs (AMD EPYC).", "Our DFT code, r²SCAN DFPT Γ-point phonons, permittivity and Born charges with their ground state (15 atoms, 50 k-points, further k-points of its own for the field's response): 70 s on 16 vCPUs (Intel Xeon).", "pydefect, finite-size charge corrections, 41 runs: 1 to 5 s each on 4 vCPUs, summing to 85 s.", "Its runs, timed or not, include those on the perfect crystal, and the semilocal search for the defect's structures."]}}